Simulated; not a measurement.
{"formula": "Pd5Ag2Sb", "space_group": "I4/mmm", "property": "electric field gradients and quadrupole couplings", "method": {"name": "r²SCAN", "program": "our DFT code", "known_error": "In our tests on 74 crystals, 83 quadrupole couplings of various elements lay typically 10% from the measured ones, and within 25% four times in five, though small ones can be far off."}, "notes": ["The gradients are for atoms at rest. Vzz is the tensor's principal value of largest size. A coupling is the size of eQVzz/h, for the isotope's tabulated quadrupole moment Q (Stone, IAEA, INDC(NDS)-0833, 2021). A site's number counts its element's sites in the structure's order.", "Spin–orbit coupling is left out, which can move the gradients at and beside Sb. In our tests it moved some heavy elements' by next to nothing, and Bi's in Bi₂Se₃ by over half."], "caution": "Some of these results are doubtful; see the notes after them.", "values": {"sites": {"Pd1": {"Vzz_1e21_V_per_m2": -6.58, "asymmetry": 0.0, "isotope": "105Pd", "quadrupole_coupling_size_MHz": 105, "highest_NQR_line_MHz": 31.5}, "Pd2": {"Vzz_1e21_V_per_m2": -5.76, "asymmetry": 0.16, "isotope": "105Pd", "quadrupole_coupling_size_MHz": 92.0, "highest_NQR_line_MHz": 27.4}, "Ag": {"Vzz_1e21_V_per_m2": 0.46, "asymmetry": 0.0}, "Sb": {"Vzz_1e21_V_per_m2": -4.59, "asymmetry": 0.0, "Vzz_axis": "along c", "isotope": "121Sb", "quadrupole_coupling_size_MHz": 60.2, "highest_NQR_line_MHz": 18.1}}}, "structure": {"cell": {"a": 4.12, "c": 15.175}, "sites": [["Pd", "2a", 0, 0, 0], ["Pd", "8g", 0, 0.5, 0.1223], ["Ag", "4e", 0, 0, 0.2493], ["Sb", "2b", 0, 0, 0.5]], "relaxed_in": "r²SCAN", "starting_structure": "a calculated one from the Alexandria database"}, "ground_state": {"method": "r²SCAN", "program": "our DFT code", "energy_above_hull_meV_per_atom": 5, "magnetic_order": "none"}, "notes_on_the_results": {"notes": ["By Löwdin's projections, Sb's p orbital along the axis of Vzz holds 1.07 electrons, and the two across it 1.03 each on average. These counts move charge from anions to cations, so they compare only between sites with like neighbours, and to about 0.03 electron. In our tests an imbalance of under 0.2 electron followed the gradient poorly.", "The gradient at Pd1 and Pd2 is what is left of large parts that cancel. In our repeats of gradients over 0.3 × 10²¹ V/m² that passed our other checks, our DFT code's and VASP's sizes differed by over a quarter at 3 of 36 sites of Pd and 12 of 55 of Pt.", "At Pd1, Pd2 and Ag, a coarser mesh of k-points may change the gradient by up to a quarter, or by 0.04 × 10²¹ V/m² where it is small."]}, "run_times": {"this_property": ["Our DFT code, r²SCAN single point with electric field gradients (8 atoms, 3,087 k-points): 15 s on 16 vCPUs (AMD EPYC).", "Our DFT code, r²SCAN single point with electric field gradients (8 atoms, 1,728 k-points): 31 s on 4 vCPUs (AMD EPYC).", "Our DFT code, r²SCAN single point (8 atoms, 800 k-points): 24 s on 4 vCPUs (AMD EPYC).", "Together these used 7.7 vCPU-minutes."]}}